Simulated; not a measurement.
{"material": "monolayer α-In₂Se₃ (tetrahedral In down) on Ta(110)", "family": "contacts to monolayer semiconductors", "design": {"channel": "tetra-down-In2Se3", "contact": "Ta", "face": null}, "system": "monolayer α-In₂Se₃ (tetrahedral In down) on Ta(110)", "channel": "α-In₂Se₃ (tetrahedral In down)", "contact": "Ta", "contact_structure": "bcc", "contact_face": "(110)", "method": "One unstrained sheet on a slab of the contact, relaxed in r²SCAN+rVV10 by our DFT code, with 0.1 eV of Gaussian smearing, from a structure that the learned potential PET-MAD had chosen and relaxed. The free sheet's HSE06 band edges, with spin–orbit shifts from r²SCAN in VASP, are placed by the electrostatic potential at the sheet's innermost atoms. The values are the cells' weighted mean.", "check_against_measurements": {"summary": "Against published spectra of 18 monolayers on clean conductors (such as those of Bruix et al.), hole barriers were 0.20 eV off (root mean square, and 0.64 at worst), and the change from one channel to another 0.13 eV off, while three monolayer transistors' electron barriers (Xing et al. and Liu et al.) were 0.16 to 0.63 eV under the calculated ones. The change from one contact to another is much less sure: in those spectra it was 0.23 eV off, no better than predicting no change (0.20), and in devices, mostly of thicker flakes that were calculated as one sheet, it was 0.34 eV off against 0.42, a gain that rests on one laboratory's series, with only 5 of 14 large calculated changes measured at half their size or more. One more measured contact gave no result, as its relaxation didn't settle. A later comparison, with one spectrum each of MoSSe, WSSe, PtTe₂, phosphorene, arsenene and PbI₂ (such as that of Sakano et al.), was worse: their hole barriers were 0.38 eV off (0.73 for phosphorene), and a change of channel 0.41 eV, against 0.73 for predicting none. Beyond those, only the dichalcogenides of Mo and W, PtSe₂, InSe and GaSe were compared. The other properties, the metallic compounds and most of the other contacts weren't.", "properties": {"electron barrier": {"bar": "missed, with an error of 0.23 eV in a change of contact in spectra, against 0.20 for predicting no change, though it met the bar in devices and, over all the spectra, for a change of channel", "least_change_taken_as_resolved": "0.45 eV"}, "hole barrier": {"bar": "missed, with an error of 0.23 eV in a change of contact in spectra, against 0.20 for predicting no change, though it met the bar in devices and, over all the spectra, for a change of channel", "least_change_taken_as_resolved": "0.45 eV"}}, "failed": {"a barrier's change between two contacts, against spectra": "an error in a change of 0.23 eV, against a bar of 0.40 and 0.20 for predicting no change, though it beat that against devices"}}, "limits": "This is an ideal, clean and static contact to an undoped sheet, unlike a metal that is evaporated straight onto one. The free sheet's edges are moved rigidly, which leaves out the contact's screening of the gap and the mixing of their states. Barriers read from transistors can be far lower. Only pure Fe, Co and Ni have spin, and no charge density wave is looked for, though a contact's free top layer can relax into one. The sheet can shift one thin slab's work function by up to about 0.3 eV.", "notes": ["its edges are moved with the potential at its middle, so once carriers enter a band that lies on one side, the barriers can be off by about 0.3 eV"], "caution": "Some of these results are doubtful; see the notes after them.", "definitions": "The electron barrier is the sheet's conduction edge less the Fermi level, and the hole barrier the Fermi level less its valence edge. The spacing is between the two facing planes of atoms. The work of separation parts the two without letting either relax.", "free_sheet": {"structure": "α", "lattice_A": [4.028, 4.028], "ionisation_energy_eV": 5.498, "electron_affinity_eV": 3.96}, "values": {"electron_barrier_eV": 0.54, "hole_barrier_eV": 0.997, "work_function_of_slab_underside_eV": 4.972, "vacuum_level_change_on_adding_sheet_eV": 0.506, "rigid_work_of_separation_J_per_m2": 5.527, "spacing_between_outer_planes_A": 1.934}, "cells": [{"contact_thickness": "4 planes", "contact_strains": [0.0315, -0.0327], "area_A2": 84.3, "weight": 0.5, "values": {"electron_barrier_eV": 0.529, "hole_barrier_eV": 1.008, "work_function_of_slab_underside_eV": 4.962, "vacuum_level_change_on_adding_sheet_eV": 0.498, "rigid_work_of_separation_J_per_m2": 5.492, "spacing_between_outer_planes_A": 1.927}, "largest_force_eV_per_A": 0.02, "structure_from_learned_potential": {"cell_A": [[-8.056, 0.0, 0.0], [2.014, -10.465, 0.0], [0.0, 0.0, 31.027]], "symbols": ["Se", "In", "Se", "In", "Se", "Se", "In", "Se", "In", "Se", "Se", "In", "Se", "In", "Se", "Se", "In", "Se", "In", "Se", "Se", "In", "Se", "In", "Se", "Se", "In", "Se", "In", "Se", "Ta", "Ta", "Ta", "Ta", "Ta", "Ta", "Ta", "Ta", "Ta", "Ta", "Ta", "Ta", "Ta", "Ta", "Ta", "Ta", "Ta", "Ta", "Ta", "Ta", "Ta", "Ta", "Ta", "Ta", "Ta", "Ta", "Ta", "Ta", "Ta", "Ta", "Ta", "Ta", "Ta", "Ta", "Ta", "Ta", "Ta", "Ta", "Ta", "Ta", "Ta", "Ta", "Ta", "Ta"], "positions_A": [[-10.422, -13.605, 15.904], [-10.726, -10.706, 16.474], [-9.152, -10.98, 20.038], [-8.185, -11.766, 22.402], [-10.215, -13.12, 23.307], [-12.171, -8.196, 15.906], [-10.871, -6.336, 18.305], [-11.464, -7.74, 20.77], [-10.162, -8.353, 22.958], [-12.245, -9.537, 24.027], [-5.346, -12.092, 15.892], [-3.454, -11.657, 18.991], [-5.479, -10.818, 20.478], [-4.292, -11.774, 22.664], [-6.275, -13.257, 23.412], [-7.673, -9.659, 15.9], [-9.141, -8.657, 18.522], [-7.274, -7.278, 19.955], [-5.769, -8.412, 21.983], [-7.863, -9.429, 23.512], [-9.906, -5.12, 15.905], [-9.205, -2.146, 18.419], [-10.142, -4.342, 20.144], [-8.04, -5.0, 21.751], [-9.805, -5.906, 23.729], [-6.677, -6.036, 15.948], [-5.58, -5.763, 18.428], [-6.372, -3.606, 19.671], [-3.715, -5.134, 22.134], [-5.973, -5.978, 23.161], [-5.538, -1.885, 13.989], [-2.806, -0.91, 14.033], [-0.021, -0.013, 14.005], [-5.588, -4.722, 13.968], [-2.901, -3.794, 13.97], [-0.222, -2.899, 13.886], [-5.844, -7.609, 14.05], [-3.039, -6.658, 14.011], [-0.302, -5.717, 13.99], [-3.262, -9.516, 13.868], [-0.603, -8.519, 13.858], [-6.774, -0.951, 11.637], [-4.028, 0.0, 11.637], [0.732, -9.513, 11.637], [-6.957, -3.805, 11.637], [-4.211, -2.854, 11.637], [-1.465, -1.903, 11.637], [0.915, -6.659, 11.637], [-4.394, -5.708, 11.637], [-1.648, -4.757, 11.637], [-4.577, -8.562, 11.637], [-1.831, -7.611, 11.637], [0.0, 0.0, 9.238], [-3.296, -9.513, 9.238], [-0.549, -8.562, 9.238], [-0.183, -2.854, 9.238], [-5.492, -1.903, 9.238], [-2.746, -0.951, 9.238], [-0.366, -5.708, 9.238], [-5.676, -4.757, 9.238], [-2.929, -3.805, 9.238], [-5.859, -7.611, 9.238], [-3.112, -6.659, 9.238], [0.732, -9.513, 7.0], [-4.577, -8.562, 7.0], [-1.831, -7.611, 7.0], [-1.465, -1.903, 7.0], [-6.774, -0.951, 7.0], [-2.014, -10.465, 7.0], [-1.648, -4.757, 7.0], [-6.957, -3.805, 7.0], [-4.211, -2.854, 7.0], [0.915, -6.659, 7.0], [-4.394, -5.708, 7.0]]}, "structure_after_dft": {"cell_A": [[-8.056, 0.0, 0.0], [2.014, -10.465, 0.0], [0.0, 0.0, 31.027]], "symbols": ["Se", "In", "Se", "In", "Se", "Se", "In", "Se", "In", "Se", "Se", "In", "Se", "In", "Se", "Se", "In", "Se", "In", "Se", "Se", "In", "Se", "In", "Se", "Se", "In", "Se", "In", "Se", "Ta", "Ta", "Ta", "Ta", "Ta", "Ta", "Ta", "Ta", "Ta", "Ta", "Ta", "Ta", "Ta", "Ta", "Ta", "Ta", "Ta", "Ta", "Ta", "Ta", "Ta", "Ta", "Ta", "Ta", "Ta", "Ta", "Ta", "Ta", "Ta", "Ta", "Ta", "Ta", "Ta", "Ta", "Ta", "Ta", "Ta", "Ta", "Ta", "Ta", "Ta", "Ta", "Ta", "Ta"], "positions_A": [[-10.704, -14.295, 15.986], [-10.173, -11.051, 16.627], [-9.77, -11.014, 20.553], [-8.331, -11.954, 22.604], [-10.377, -13.295, 23.513], [-12.182, -8.251, 15.883], [-10.522, -5.993, 17.994], [-11.712, -7.757, 20.311], [-10.287, -8.516, 22.468], [-12.36, -9.673, 23.586], [-5.118, -11.962, 15.943], [-3.6, -12.159, 18.838], [-5.712, -11.056, 20.143], [-4.308, -11.978, 22.333], [-6.284, -13.359, 23.354], [-7.529, -9.753, 15.852], [-9.688, -8.86, 18.601], [-7.659, -7.447, 19.865], [-6.024, -8.56, 21.769], [-8.029, -9.489, 23.424], [-9.377, -4.043, 15.972], [-9.903, -1.698, 18.662], [-10.135, -4.147, 20.067], [-8.138, -5.129, 21.716], [-10.071, -6.065, 23.355], [-7.088, -6.444, 15.882], [-5.521, -6.257, 18.451], [-6.029, -4.036, 20.071], [-4.015, -4.985, 21.9], [-6.075, -6.206, 23.071], [-5.407, -1.986, 14.066], [-2.714, -0.858, 13.996], [0.088, -0.03, 13.989], [-5.792, -4.875, 13.98], [-2.962, -3.763, 14.034], [-0.171, -2.82, 13.979], [-5.85, -7.667, 14.004], [-3.151, -6.67, 13.965], [-0.494, -5.629, 13.994], [-3.181, -9.584, 13.943], [-0.58, -8.441, 13.97], [-6.774, -0.951, 11.648], [-4.028, 0.0, 11.648], [0.732, -9.513, 11.648], [-6.957, -3.805, 11.648], [-4.211, -2.854, 11.648], [-1.465, -1.903, 11.648], [0.915, -6.659, 11.648], [-4.394, -5.708, 11.648], [-1.648, -4.757, 11.648], [-4.577, -8.562, 11.648], [-1.831, -7.611, 11.648], [0.0, 0.0, 9.319], [-3.296, -9.513, 9.319], [-0.549, -8.562, 9.319], [-0.183, -2.854, 9.319], [-5.492, -1.903, 9.319], [-2.746, -0.951, 9.319], [-0.366, -5.708, 9.319], [-5.676, -4.757, 9.319], [-2.929, -3.805, 9.319], [-5.859, -7.611, 9.319], [-3.112, -6.659, 9.319], [0.732, -9.513, 7.066], [-4.577, -8.562, 7.066], [-1.831, -7.611, 7.066], [-1.465, -1.903, 7.066], [-6.774, -0.951, 7.066], [-2.014, -10.465, 7.066], [-1.648, -4.757, 7.066], [-6.957, -3.805, 7.066], [-4.211, -2.854, 7.066], [0.915, -6.659, 7.066], [-4.394, -5.708, 7.066]]}}, {"contact_thickness": "5 planes", "contact_strains": [0.0315, -0.0327], "area_A2": 84.3, "weight": 0.5, "values": {"electron_barrier_eV": 0.551, "hole_barrier_eV": 0.986, "work_function_of_slab_underside_eV": 4.983, "vacuum_level_change_on_adding_sheet_eV": 0.515, "rigid_work_of_separation_J_per_m2": 5.562, "spacing_between_outer_planes_A": 1.941}, "largest_force_eV_per_A": 0.015, "structure_from_learned_potential": {"cell_A": [[-8.056, 0.0, 0.0], [2.014, -10.465, 0.0], [0.0, 0.0, 32.974]], "symbols": ["Se", "In", "Se", "In", "Se", "Se", "In", "Se", "In", "Se", "Se", "In", "Se", "In", "Se", "Se", "In", "Se", "In", "Se", "Se", "In", "Se", "In", "Se", "Se", "In", "Se", "In", "Se", "Ta", "Ta", "Ta", "Ta", "Ta", "Ta", "Ta", "Ta", "Ta", "Ta", "Ta", "Ta", "Ta", "Ta", "Ta", "Ta", "Ta", "Ta", "Ta", "Ta", "Ta", "Ta", "Ta", "Ta", "Ta", "Ta", "Ta", "Ta", "Ta", "Ta", "Ta", "Ta", "Ta", "Ta", "Ta", "Ta", "Ta", "Ta", "Ta", "Ta", "Ta", "Ta", "Ta", "Ta", "Ta", "Ta", "Ta", "Ta", "Ta", "Ta", "Ta", "Ta", "Ta", "Ta", "Ta"], "positions_A": [[-9.885, -7.499, 18.175], [-11.991, -6.26, 21.17], [-10.092, -4.712, 22.16], [-8.394, -6.084, 23.892], [-10.403, -6.91, 25.649], [-12.555, -3.3, 18.267], [-12.45, 0.731, 20.908], [-12.669, -1.69, 22.521], [-10.59, -2.637, 24.154], [-12.384, -3.682, 25.858], [-6.713, -6.146, 18.26], [-6.657, -2.989, 20.75], [-6.022, -5.222, 22.513], [-4.667, -6.036, 24.726], [-6.73, -7.263, 25.733], [-9.186, -3.943, 18.25], [-10.473, -2.302, 20.447], [-8.449, -1.142, 22.374], [-6.238, -2.376, 24.583], [-8.383, -3.708, 25.263], [-9.83, 0.245, 18.289], [-8.294, 1.138, 20.959], [-10.364, 2.033, 22.427], [-8.624, 0.857, 24.453], [-10.64, -0.36, 25.668], [-6.458, -0.6, 18.3], [-6.704, 2.49, 18.983], [-6.185, 1.952, 22.806], [-4.61, 1.088, 24.855], [-6.632, -0.174, 25.974], [-5.457, -1.876, 16.35], [-2.773, -1.012, 16.255], [-0.006, 0.008, 16.381], [-5.651, -4.75, 16.341], [-2.889, -3.828, 16.344], [-0.078, -2.812, 16.232], [-5.854, -7.615, 16.271], [-3.193, -6.632, 16.228], [-0.409, -5.744, 16.397], [-3.338, -9.44, 16.426], [-0.55, -8.64, 16.318], [-6.774, -0.951, 14.001], [-4.028, 0.0, 14.001], [0.732, -9.513, 14.001], [-6.957, -3.805, 14.001], [-4.211, -2.854, 14.001], [-1.465, -1.903, 14.001], [0.915, -6.659, 14.001], [-4.394, -5.708, 14.001], [-1.648, -4.757, 14.001], [-4.577, -8.562, 14.001], [-1.831, -7.611, 14.001], [0.0, 0.0, 11.624], [-3.296, -9.513, 11.624], [-0.549, -8.562, 11.624], [-0.183, -2.854, 11.624], [-5.492, -1.903, 11.624], [-2.746, -0.951, 11.624], [-0.366, -5.708, 11.624], [-5.676, -4.757, 11.624], [-2.929, -3.805, 11.624], [-5.859, -7.611, 11.624], [-3.112, -6.659, 11.624], [0.732, -9.513, 9.233], [-4.577, -8.562, 9.233], [-1.831, -7.611, 9.233], [-1.465, -1.903, 9.233], [-6.774, -0.951, 9.233], [-2.014, -10.465, 9.233], [-1.648, -4.757, 9.233], [-6.957, -3.805, 9.233], [-4.211, -2.854, 9.233], [0.915, -6.659, 9.233], [-4.394, -5.708, 9.233], [-0.549, -8.562, 7.0], [-5.859, -7.611, 7.0], [-3.112, -6.659, 7.0], [-2.746, -0.951, 7.0], [0.0, 0.0, 7.0], [-3.296, -9.513, 7.0], [-2.929, -3.805, 7.0], [-0.183, -2.854, 7.0], [-5.492, -1.903, 7.0], [-0.366, -5.708, 7.0], [-5.676, -4.757, 7.0]]}, "structure_after_dft": {"cell_A": [[-8.056, 0.0, 0.0], [2.014, -10.465, 0.0], [0.0, 0.0, 32.974]], "symbols": ["Se", "In", "Se", "In", "Se", "Se", "In", "Se", "In", "Se", "Se", "In", "Se", "In", "Se", "Se", "In", "Se", "In", "Se", "Se", "In", "Se", "In", "Se", "Se", "In", "Se", "In", "Se", "Ta", "Ta", "Ta", "Ta", "Ta", "Ta", "Ta", "Ta", "Ta", "Ta", "Ta", "Ta", "Ta", "Ta", "Ta", "Ta", "Ta", "Ta", "Ta", "Ta", "Ta", "Ta", "Ta", "Ta", "Ta", "Ta", "Ta", "Ta", "Ta", "Ta", "Ta", "Ta", "Ta", "Ta", "Ta", "Ta", "Ta", "Ta", "Ta", "Ta", "Ta", "Ta", "Ta", "Ta", "Ta", "Ta", "Ta", "Ta", "Ta", "Ta", "Ta", "Ta", "Ta", "Ta", "Ta"], "positions_A": [[-9.817, -7.461, 18.17], [-12.085, -6.094, 21.081], [-10.138, -4.601, 22.138], [-8.401, -6.024, 23.905], [-10.397, -6.935, 25.589], [-12.606, -3.425, 18.273], [-12.486, 0.862, 20.902], [-12.705, -1.551, 22.512], [-10.63, -2.642, 24.141], [-12.422, -3.648, 25.851], [-6.728, -6.161, 18.263], [-6.746, -2.91, 20.743], [-6.055, -5.078, 22.576], [-4.662, -6.022, 24.732], [-6.736, -7.235, 25.726], [-9.242, -3.846, 18.243], [-10.546, -2.162, 20.519], [-8.472, -1.093, 22.375], [-6.29, -2.392, 24.535], [-8.429, -3.681, 25.291], [-9.751, 0.302, 18.247], [-8.238, 1.203, 20.943], [-10.37, 2.106, 22.39], [-8.667, 0.903, 24.428], [-10.662, -0.345, 25.615], [-6.433, -0.637, 18.276], [-6.597, 2.507, 18.933], [-6.247, 2.088, 22.782], [-4.628, 1.062, 24.739], [-6.652, -0.152, 25.89], [-5.411, -1.903, 16.331], [-2.762, -0.982, 16.243], [0.022, 0.021, 16.337], [-5.704, -4.755, 16.317], [-2.913, -3.829, 16.32], [-0.04, -2.797, 16.253], [-5.874, -7.623, 16.284], [-3.194, -6.628, 16.243], [-0.416, -5.696, 16.364], [-3.309, -9.458, 16.373], [-0.529, -8.623, 16.283], [-6.774, -0.951, 13.959], [-4.028, 0.0, 13.959], [0.732, -9.513, 13.959], [-6.957, -3.805, 13.959], [-4.211, -2.854, 13.959], [-1.465, -1.903, 13.959], [0.915, -6.659, 13.959], [-4.394, -5.708, 13.959], [-1.648, -4.757, 13.959], [-4.577, -8.562, 13.959], [-1.831, -7.611, 13.959], [0.0, 0.0, 11.642], [-3.296, -9.513, 11.642], [-0.549, -8.562, 11.642], [-0.183, -2.854, 11.642], [-5.492, -1.903, 11.642], [-2.746, -0.951, 11.642], [-0.366, -5.708, 11.642], [-5.676, -4.757, 11.642], [-2.929, -3.805, 11.642], [-5.859, -7.611, 11.642], [-3.112, -6.659, 11.642], [0.732, -9.513, 9.297], [-4.577, -8.562, 9.297], [-1.831, -7.611, 9.297], [-1.465, -1.903, 9.297], [-6.774, -0.951, 9.297], [-2.014, -10.465, 9.297], [-1.648, -4.757, 9.297], [-6.957, -3.805, 9.297], [-4.211, -2.854, 9.297], [0.915, -6.659, 9.297], [-4.394, -5.708, 9.297], [-0.549, -8.562, 7.051], [-5.859, -7.611, 7.051], [-3.112, -6.659, 7.051], [-2.746, -0.951, 7.051], [0.0, 0.0, 7.051], [-3.296, -9.513, 7.051], [-2.929, -3.805, 7.051], [-0.183, -2.854, 7.051], [-5.492, -1.903, 7.051], [-0.366, -5.708, 7.051], [-5.676, -4.757, 7.051]]}}], "notes_on_the_results": {"notes": ["the sheet is polar, so its ionisation energy and affinity are those of the side that faces the contact; on the free sheet's far side the vacuum level differs from that side's by +1.36 eV, in r²SCAN", "a bond in the sheet has changed by over 10%, so the barriers only say where the free sheet's edges would lie"]}, "run_times": ["starting structure from the learned potential PET-MAD, 2 runs (74 to 85 atoms): 96 to 117 s each on 16 vCPUs (AMD EPYC).", "r²SCAN+rVV10 relaxation in our DFT code, 3 runs (74 to 85 atoms): 547 to 2,412 s each on 16 vCPUs (AMD EPYC, Intel Xeon).", "r²SCAN+rVV10 single point in our DFT code, 2 runs (74 to 85 atoms): 125 to 186 s each on 60 vCPUs (AMD EPYC, Intel Xeon).", "r²SCAN+rVV10 single points on the whole and its two parts in our DFT code, 2 runs (74 to 85 atoms): 199 to 209 s each on 16 vCPUs (AMD EPYC)."]}